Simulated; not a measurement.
{"formula": "Mn3Ir", "space_group": "Pm-3m", "property": "plasma frequency and Fermi velocity", "method": {"name": "r²SCAN", "program": "The DFT code and BoltzTraP2 26.3.1", "known_error": "In our tests on 28 metals, its plasma frequencies missed the measured ones by 13% in the median and were mostly too high, most of all in the magnets Fe and FeSn, at 1.7 and 2.6 times the measured."}, "notes": ["BoltzTraP2 interpolated the bands from 322 irreducible k-points. The sums over the Fermi surface are at 300 K, without spin–orbit coupling, averaged over magnetic domains. The plasma frequency is Drude's, unscreened. All electrons are taken to have one mean free path λ, which isn't calculated. Correlations that make electrons heavier are left out.", "These are the figures of the magnetic order that is given, and can change much with that order.", "The remaining notes are on the crystal's structure and ground state.", "r²SCAN can give a metal moments that are too large, or that the real one lacks, and can choose the wrong order.", "r²SCAN's large moments on Mn made several metals' volumes over 5% too large in our tests."], "caution": "The crystal's structure or ground state is in some doubt; see the notes after the results.", "values": {"plasma_frequency_eV": 4.24, "rms_fermi_velocity_1e5_m_per_s": 5.07, "resistivity_times_mean_free_path_1e-16_ohm_m2": 14.3, "spin_polarisation_of_current_percent": -28}, "structure": {"cell": {"a": 3.817}, "sites": [["Mn", "3c", 0, 0.5, 0.5], ["Ir", "1a", 0, 0, 0]], "relaxed_in": "r²SCAN", "starting_structure": "a calculated one from the Alexandria database"}, "ground_state": {"method": "r²SCAN", "program": "dft", "energy_above_hull_meV_per_atom": 0, "magnetic_order": "ferrimagnetic"}, "notes_on_the_results": {"notes": ["The mean plasma frequency is 2.55 eV for the majority spin and 3.39 eV for the minority spin, which add in squares. In these sums the two spins have 0.12 and 0.26 states per eV and atom, with root-mean-square velocities of 5.45 and 4.89 × 10⁵ m/s. With one relaxation time, the current's spin polarisation is 28%, in favour of the minority spin.", "The remaining notes are on the crystal's structure and ground state.", "A non-collinear magnetic order, of which none was calculated, is likely to be lower.", "In its magnetic order, a distortion strains the crystal by up to 2.3%, which is averaged out in the structure that is given."]}, "run_times": {"this_property": ["r²SCAN single point with band energies, 3 runs (4 atoms, 3,718 k-points, spin-polarised): from 13 s (bands at 320 k-points) to 24 s (bands at 322 k-points) on 16 vCPUs, summing to 61 s.", "BoltzTraP2, band interpolation and Boltzmann transport, 2 runs (4 atoms, 11 bands): 10 s (322 irreducible k-points) and 11 s (135 irreducible k-points) on 4 vCPUs (Intel Xeon).", "Together these used 18 vCPU-minutes."]}}